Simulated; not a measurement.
{"formula": "Sc2CuZn", "space_group": "Cmcm", "property": "relaxed structure and formation energy", "method": {"name": "r²SCAN", "program": "dft", "known_error": "On alloys and other crystals with few anions or none in our tests, it missed measured formation enthalpies by 0.05 eV per atom and volumes by 1.5% on average. Its competing phases and elements may have used any of our builds. Put on one zero, their energies agreed within 0.13 meV per atom in nine of ten, but about one magnetic run in fifty ended in another state."}, "notes": ["The hull is built from a list of measured and predicted phases of these elements, in the same method. Most of those were relaxed by a learned potential and then loosely by DFT, which in a few left the potential's cell as it was.", "In our tests the cohesive energies of 22 transition metals missed by 0.4 eV per atom on average, and a compound carries its elements' errors in proportion.", "The states at the Fermi level are averaged over about 0.1 eV.", "The formation energy is relative to hcp Sc (ferromagnetic in r²SCAN, unlike the real metal; the moments lower that metal by about 40 meV per Sc atom), fcc Cu and hcp Zn."], "structure": {"cell": {"a": 6.5, "b": 9.473, "c": 4.595}, "sites": [["Sc", "8g", 0.2435, 0.1179, 0.25], ["Cu", "4c", 0, 0.8446, 0.25], ["Zn", "4c", 0, 0.3607, 0.25]], "relaxed_in": "r²SCAN", "before_relaxation": {"source": "a calculated one from the Open Quantum Materials Database", "space_group": "Cmcm", "cell": {"a": 6.451, "b": 9.516, "c": 4.615}, "sites": [["Sc", "8g", 0.2446, 0.1163, 0.25], ["Cu", "4c", 0, 0.8447, 0.25], ["Zn", "4c", 0, 0.3591, 0.25]]}}, "values": {"formation_energy_eV_per_atom": -0.335, "energy_above_hull_meV_per_atom": 3, "cohesive_energy_eV_per_atom": 3.69, "band_gap_eV": 0.0, "states_at_fermi_level_per_eV_per_atom": 0.5, "unenhanced_sommerfeld_coefficient_mJ_per_K2_per_mol_of_atoms": 1.18, "density_g_per_cm3": 5.14, "volume_Å3_per_atom": 17.68, "magnetic_order": "none", "dimensions_of_bonding": 3, "is_polar": false, "nearest_neighbours_Å": {"Sc–Cu": 2.72, "Sc–Zn": 2.79}, "neighbours": {"Sc": "4 Cu (1 at 2.72, 2 at 2.81 and 1 at 3.03 Å), 4 Zn (1 at 2.79, 2 at 2.85 and 1 at 2.95 Å) and 6 Sc at 3.17 to 3.40 Å", "Cu": "8 Sc (2 at 2.72, 4 at 2.81 and 2 at 3.03 Å) and 4 Zn (2 at 3.01 and 2 at 3.25 Å)", "Zn": "8 Sc (2 at 2.79, 4 at 2.85 and 2 at 2.95 Å) and 4 Cu (2 at 3.01 and 2 at 3.25 Å)"}, "shortest_distances_of_other_pairs_Å": {"Zn–Zn": 3.5, "Cu–Cu": 3.73}, "lowest_mixture_of_other_formulas": [{"formula": "ScCu", "space_group": "Pm-3m", "share_of_atoms": 0.5, "formation_energy_eV_per_atom": -0.27, "structure_is_from": "the Materials Project"}, {"formula": "ScZn", "space_group": "Pm-3m", "share_of_atoms": 0.5, "formation_energy_eV_per_atom": -0.407, "structure_is_from": "the Materials Project"}], "energy_above_that_mixture_meV_per_atom": 3}, "notes_on_the_results": {"notes": ["DFT reaches this structure both by itself and after a learned potential has taken the relaxation's first steps. No distortion of lower symmetry was looked for, except any that an order of spins or orbitals brings, so the crystal may be unstable against one.", "Another structure of this formula, one from the Materials Project in space group Fm-3m, lies 8 meV per atom above the crystal.", "No lower state came from starting with parallel spins."]}, "run_times": {"relaxation_and_ground_state": ["The learned potential PET-MAD, first guess at the structure, which DFT may not use (8 atoms): 9 s on 4 vCPUs (Intel Xeon).", "r²SCAN single point, 6 runs (8 atoms): from 9 s (240 k-points, light settings) to 20 s (648 k-points) on 4 vCPUs (Intel Xeon), summing to 79 s.", "r²SCAN relaxation (8 atoms, 256 k-points, 8 steps): 12 s on 16 vCPUs (Intel Xeon).", "r²SCAN relaxation (8 atoms, 96 k-points, 4 steps): 10 s on 4 vCPUs (Intel Xeon).", "r²SCAN single point with band energies (8 atoms, 336 k-points, bands at 260 k-points): 11 s on 16 vCPUs (Intel Xeon).", "Together these used 13 vCPU-minutes."]}}